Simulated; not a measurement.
{"formula": "Sr2Sb2Se5", "space_group": "Ima2", "property": "relaxed structure and formation energy", "method": {"name": "r²SCAN+rVV10", "program": "dft"}, "notes": ["A learned potential took the relaxation's first steps, and DFT finished it. No distortion of lower symmetry was looked for, except any that an order of spins or orbitals brings, so the crystal may be unstable against one.", "The values with spin–orbit coupling rest on a further run, with no atom moved. All the others leave it out.", "The hull is built from a list of measured and predicted phases of these elements, in the same method. Most of those were relaxed by a learned potential and then loosely by DFT, which in a few left the potential's cell as it was.", "A label such as Sb1 counts that element's sites, in the structure's order.", "The formation energy is relative to fcc Sr (ferromagnetic in r²SCAN+rVV10, unlike the real metal; the moments lower that metal by about 8 meV per Sr atom), rhombohedral Sb and trigonal Se.", "Our list of phases has no other structure of this formula, so none was compared."], "caution": "Some of these results are doubtful; see the notes after them.", "structure": {"cell": {"a": 18.283, "b": 7.766, "c": 7.88}, "sites": [["Sr", "8c", 0.1104, 0.0041, 0], ["Sb", "4a", 0, 0, 0.4782], ["Sb", "4b", 0.25, 0.5045, 0.0569], ["Se", "4b", 0.25, 0.695, 0.4264], ["Se", "8c", 0.0295, 0.7288, 0.2125], ["Se", "8c", 0.1456, 0.1291, 0.3746]], "relaxed_in": "r²SCAN+rVV10", "before_relaxation": {"source": "a calculated one from the Alexandria database", "space_group": "Ima2", "cell": {"a": 18.663, "b": 7.792, "c": 8.002}, "sites": [["Sr", "8c", 0.1101, 0.0036, 0], ["Sb", "4a", 0, 0, 0.4744], ["Sb", "4b", 0.25, 0.5103, 0.048], ["Se", "4b", 0.25, 0.6865, 0.4144], ["Se", "8c", 0.0283, 0.7312, 0.2116], ["Se", "8c", 0.1442, 0.1268, 0.3724]]}}, "values": {"formation_energy_eV_per_atom": -1.11, "energy_above_hull_meV_per_atom": 122, "cohesive_energy_eV_per_atom": 3.66, "band_gap_eV": 0.48, "gap_is_direct": false, "least_direct_gap_eV": 0.56, "density_g_per_cm3": 4.83, "volume_Å3_per_atom": 31.08, "magnetic_order": "none", "formation_energy_with_spin_orbit_eV_per_atom": -1.105, "band_gap_with_spin_orbit_eV": 0.42, "least_direct_gap_with_spin_orbit_eV": 0.45, "dimensions_of_bonding": 3, "is_polar": true, "nearest_neighbours_Å": {"Sb–Se": 2.55, "Sr–Se": 3.04}, "neighbours": {"Sr": "7 Se (5 at 3.04 to 3.25 and 2 at 3.69 to 3.84 Å)", "Sb1": "6 Se (2 at 2.62, 2 at 2.96 and 2 at 3.02 Å, the nearest two 90° apart)", "Sb2": "4 Se (1 at 2.55, 2 at 2.60 and 1 at 3.27 Å) [SbSe₃ trigonal pyramid]", "Se1": "2 Sb at 2.55 and 3.27 Å and 2 Sr at 3.04 Å", "Se2": "2 Sb at 2.62 and 3.02 Å and 4 Sr (2 at 3.09 to 3.25 and 2 at 3.69 to 3.84 Å)", "Se3": "2 Sb at 2.60 and 2.96 Å and 2 Sr at 3.08 and 3.17 Å"}, "lowest_mixture_of_other_formulas": [{"formula": "Sr3Sb4Se9", "space_group": "Pna2_1", "share_of_atoms": 0.889, "formation_energy_eV_per_atom": -1.088, "structure_is_by_analogy": true}, {"formula": "SrSe", "space_group": "Fm-3m", "share_of_atoms": 0.111, "formation_energy_eV_per_atom": -2.388, "structure_is_from": "the Materials Project"}], "energy_above_that_mixture_meV_per_atom": 122}, "notes_on_the_results": {"notes": ["With a gap as narrow as this crystal's, r²SCAN+rVV10 can put the wrong valley lowest, as it does in Ge.", "Through its 7 Se, Sr shares faces with 1 Sr and 2 Sb, edges with 2 Sr and 2 Sb, and corners with 7 Sr and 4 Sb. Through its 6 Se, Sb1 shares faces with 4 Sr, edges with 4 Sr, and corners with 6 Sb (Sb–Se–Sb 112 to 158°). Through its 4 Se, Sb2 shares corners with 8 Sr and 4 Sb (Sb–Se–Sb 112 to 141°).", "No moments survive from a start with parallel spins.", "The band gap is indirect, from Γ to the zone-boundary point k = (1, 0, 0). The least direct gap lies at Γ. Here k is in the reciprocal axes of the conventional cell.", "In r²SCAN+rVV10, a gap as narrow as this crystal's is often half the real one, or less."], "on_the_method": {"known_error": "On compounds with a large volume per atom in our tests, it missed measured formation enthalpies by 0.06 eV per atom and volumes by 1.7% on average. Its competing phases and elements may have used any of our builds. Put on one zero, their energies agreed within 0.13 meV per atom in nine of ten, but about one magnetic run in fifty ended in another state."}}, "run_times": {"relaxation_and_ground_state": ["The learned potential PET-MAD, first guess at the structure, which DFT may not use (18 atoms): 11 s on 4 vCPUs (AMD EPYC).", "r²SCAN+rVV10 single point, 2 runs (18 atoms): 15 s (24 k-points) and 28 s (16 k-points, spin-polarised) on 4 vCPUs.", "r²SCAN+rVV10 single point (18 atoms, 64 k-points): 17 s on 16 vCPUs (AMD EPYC).", "r²SCAN+rVV10 relaxation (18 atoms, 32 k-points, 8 steps): 33 s on 16 vCPUs (AMD EPYC).", "r²SCAN+rVV10 single point with band energies, 2 runs (18 atoms, 48 k-points): 20 s (bands at 26 k-points) and 39 s (bands at 60 k-points) on 16 vCPUs (AMD EPYC).", "r²SCAN+rVV10+SOC single point with band energies (18 atoms, 24 k-points, bands at 10 k-points): 34 s on 16 vCPUs (AMD EPYC).", "r²SCAN+rVV10+SOC single point with band energies (18 atoms, 24 k-points, with a search for the band edges over many further k-points): 53 s on 16 vCPUs (Intel Xeon).", "Together these used 56 vCPU-minutes."]}}